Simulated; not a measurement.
{"fragment": "SiHCl2", "formula": "SiHCl2", "covered_by": "Cl*, 12 in the cell, or 8.9 a nm²", "face": "Mo₃Si(110)", "about": "Part of a network of reactions for the thermal atomic layer deposition of Mo3Si on itself. The slab was cut from the crystal at rev-vdW-DF2's lattice (a = 4.891 Å), and is 6.7 Å thick, with its lowest 44% of atoms held and Si outermost. In rev-vdW-DF2 it had the lowest surface energy of 15 endings of 5 low-index faces that aren't polar, each in its smallest cell, at chemical potentials midway between those of the film's equilibria with its two neighbouring solids. In rev-vdW-DF2's tests of this slab with Cl, CO and an adatom, a finer k-mesh than the energies' moved an energy of adsorption by up to 0.008 eV (0.5%), a wider cell (where the site was the same) by 0.005 eV (0.3%), and more held layers by 0.05 eV (3.1%), where the percentages are of those energies' mean size.", "method": "Plane-wave PAW DFT in our DFT code. rev-vdW-DF2 made the structures and vibrations, from starts that learned potentials proposed, and r²SCAN+rVV10, optB88-vdW and RPBE are single points on those structures. optB88-vdW is close kin to rev-vdW-DF2, so their agreement shows little. RPBE has no dispersion, so it binds large fragments too weakly, to the slab and to each other. A star marks what is adsorbed. Energies are electronic, with no zero-point energy unless they say so. PET-MAD ran with D3 dispersion. The slab is Mo48Si24, with its lowest 32 atoms held, in a cell of 1.35 nm² by 25 Å, with a dipole correction. Its k-mesh is 2×2 shifted for structures and 3×3 shifted for energies, which are extrapolated from a Gaussian smearing of 0.2 eV. Each energy had a search for lower electronic states. rev-vdW-DF2's also tested for a magnet, and the other methods have spin only where it found one. In a bond or a structure the slab's atoms are marked (s) and the layer's (l), and z is from the slab's highest atom under the layer alone. Atoms count as bonded within 1.22 times the sum of their covalent radii plus 0.1 Å, and hollows of different stacking aren't told apart. Wavenumbers are with the slab held still, so by the reduced mass the stretch of a bond to one of its atoms is too low, by up to about half where that atom is much the lighter. The layer is held still too, so the stretch of a heavy atom's bond to one of its light atoms can be several times too low. The layer's copies are spectators, and whatever the equation names is added to them. Every structure has that same count, which stay whole on the slab but are arranged anew, and its energy is taken against the layer alone, as its own search arranged it, which needn't be the lowest way. What is added can squeeze the spectators into the rest of a small cell, which can cost more than on a wide face at this coverage. Only a metal atom that is added, bare or in a complex, may bond to spectators, and not if one of its ligands is their like. Any other bond to one counts as another species, and so as another step. Whether such a layer would form, or last at a process's temperature, isn't tested here.", "the_layer_alone_in_rev-vdW-DF2": {"copies_by_their_bonds": {"Cl to 1 Mo": 4, "Cl to 1 Si": 4, "Cl to 1 Mo and 1 Si": 4}}, "known_errors": ["Against 9 binding energies of H, O and small molecules on Ru, Rh and Ir, derived from measurements, the mean absolute error was 0.33 eV (29% of the mean size) in rev-vdW-DF2, 0.49 (43%) in r²SCAN+rVV10, 0.33 (29%) in optB88-vdW and 0.29 (25%) in RPBE. In rev-vdW-DF2, all of them were too strong. RPBE's error is mostly that of NH₃ and two alkanes, which it binds too weakly or not at all. In rev-vdW-DF2, 7 differences between them of over 0.2 eV (0.61 on average) were 25% off, and 100% had the right sign. So rev-vdW-DF2 missed our pass mark (0.2 eV and 25%, with differences under 50% off and 85% right in sign). Trends between faces are barely tested. No measured case had a halogen, a precursor or a large ligand, or was on Mo or a compound.", "That check is of clean faces. Among spectators only two values were checked, water's binding among O on Ru and CO's barrier to burning among O on Rh (with 0.44 of a layer, against the measured 0.5), and the mean absolute error was 0.18 eV (20% of the mean size) in rev-vdW-DF2, 0.33 (37%) in r²SCAN+rVV10, 0.18 (21%) in optB88-vdW and 0.27 (30%) in RPBE. These are too few for a pass.", "A lower arrangement may exist. A fragment that is no step's reactant has seldom had such a start.", "Of 161 random states and tops on covered faces, a search twice as long from another seed found one lower by over 0.1 eV for 29 (18%), by 1.12 eV at most, and only a higher one for 25. It found one for 1 of the 2 that had none.", "In 14 random cases with no spin in the narrower cells, VASP's r²SCAN+rVV10 gave the saddles' heights over their two ends within 0.008 eV of this program's on average (1.0% of their mean size), and 0.04 eV at worst."], "search": "The learned potential PET-MAD relaxed 64 starts, and then 32 changes to the lowest. Some were set aside, as it bonded to a spectator (19 starts); a spectator rose out of contact with the slab (13 starts). Another learned potential relaxed the lowest again. DFT relaxed 4 of the proposed structures.", "reaction": "2 HCl(g) + SiH4(g) → SiHCl2* + 2.5 H2(g)", "its_energy_eV": {"covered": {"rev-vdW-DF2": -0.85, "r²SCAN+rVV10": -0.87, "optB88-vdW": -0.79, "RPBE": 0.98, "range": "1.85 eV, 212% of their mean size (0.08 eV without RPBE)", "signs": "differ, but only by RPBE's"}, "clean": {"rev-vdW-DF2": -2.85, "r²SCAN+rVV10": -2.9, "optB88-vdW": -2.84, "RPBE": -2.02}}, "rise_from_the_clean_face_eV": {"rev-vdW-DF2": 2.0, "r²SCAN+rVV10": 2.03, "optB88-vdW": 2.05, "RPBE": 3.0, "range": "1.00 eV, 44% of their mean size (0.05 eV without RPBE)", "signs": "agree"}, "in_rev-vdW-DF2": {"bonded": "Si to 1 Mo and 1 Si; H to 1 Mo; Cl to 1 Mo", "bonded_on_the_clean_face": "Si to 2 Mo and 2 Si; H to 1 Mo", "bonds_to_the_slab_Å": {"Si2–Si(s)": [2.29], "Si2–Mo(s)": [2.86], "H3–Mo(s)": [1.98], "Cl4–Mo(s)": [2.53]}, "own_bonds_Å": {"Cl1–Si2": 2.05, "Si2–H3": 1.57, "Si2–Cl4": 2.13}, "bader_charge_e": -0.23, "bader_charges_e": {"Cl1": -0.69, "Si2": 1.7, "H3": -0.59, "Cl4": -0.66}, "work_function_eV": {"the_layer_alone": 5.84, "with_it": 5.64}, "wavenumbers_cm-1": "48 103 125 168 200 229 275 429 552 622 1131 1640", "to_the_nearest_spectators_Å": ["H3–Cl(l) 2.73", "Cl4–Cl(l) 2.98", "Cl4–Cl(l) 3.02"], "structure_Å": "Cl1 0.00 0.00 3.74; Si2 -0.11 -0.41 1.74; H3 -1.51 0.13 1.23; Cl4 -0.35 -2.53 1.81; Mo(s) -1.38 0.28 -0.74; Si(s) 1.17 -0.37 -0.16; Mo(s) -0.55 -2.73 -0.70; Cl(l) -2.62 2.48 2.07; Cl(l) 0.65 -5.33 1.95; Cl(l) -3.30 -1.93 2.09"}, "run_times": ["a search for a fragment's layers with the learned potential PET-MAD (92 atoms): 3,029 s on 16 vCPUs (AMD EPYC).", "anneals by molecular dynamics, and relaxations with a learned potential, and not DFT (84 atoms): 100 s on one shared H100.", "relaxations with a learned potential, and not DFT, 2 runs (84 to 88 atoms): 1 to 2 s each on one shared H100.", "rev-vdW-DF2 relaxation of a slab in our DFT code, 9 runs (84 to 88 atoms): 75 to 183 s each on 16 vCPUs (AMD EPYC).", "rev-vdW-DF2 single point on a slab in our DFT code, with a search for lower electronic states, 4 runs (84 to 88 atoms): 36 to 584 s each on 16 vCPUs (AMD EPYC, Intel Xeon).", "a search for a fragment's poses with the learned potential PET-MAD (76 atoms): 436 s on 16 vCPUs (AMD EPYC).", "a search for a fragment's poses among spectators with the learned potential PET-MAD (88 atoms): 369 s on 16 vCPUs (AMD EPYC).", "r²SCAN+rVV10 single point on a slab in our DFT code, with a search for lower electronic states, 2 runs (84 to 88 atoms): 141 to 324 s each on 16 vCPUs (AMD EPYC, Intel Xeon).", "optB88-vdW single point on a slab in our DFT code, with a search for lower electronic states, 2 runs (84 to 88 atoms): 55 to 96 s each on 16 vCPUs (AMD EPYC, Intel Xeon).", "RPBE single point on a slab in our DFT code, with a search for lower electronic states, 2 runs (84 to 88 atoms): 47 to 55 s each on 16 vCPUs (AMD EPYC).", "rev-vdW-DF2 force constants of an adsorbate by finite differences in our DFT code (88 atoms): 461 s on 16 vCPUs (AMD EPYC)."]}